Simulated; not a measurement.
{"formula": "Ba2Cu2PuS5", "space_group": "C2/m", "property": "band gap", "method": {"name": "HSE06, without phonons or spin–orbit coupling", "program": "dft", "known_error": "We have no test on such magnets, and in our tests on four magnetic dioxides of actinides HSE06 missed the measured gap by 0.3 eV on average."}, "notes": ["Whether the gap is direct is judged in the zone of the magnetic cell, which is twice as large as the crystal's primitive cell and folds its bands.", "Spin–orbit coupling, which is left out, splits a partly filled f shell, and may change this gap markedly.", "The remaining notes are on the crystal's structure and ground state.", "A partly filled 5f shell has several states in r²SCAN, and a calculation can end in one that is up to 0.1 eV per atom above the lowest, with another gap and another ranking of the magnetic orders.", "r²SCAN puts the filled 5f levels of plutonium too high and the empty ones too low, so the real gap may be much wider than r²SCAN's.", "r²SCAN can choose the wrong magnetic order, or give one to a crystal that really has none."], "caution": "The crystal's structure or ground state is in some doubt; see the notes after the results.", "values": {"band_gap_eV": 0.77, "gap_type": "indirect", "least_direct_gap_eV": 1.13, "band_gap_with_spin_orbit_eV": null}, "structure": {"cell": {"a": 13.699, "b": 4.055, "c": 9.322, "beta": 115.87}, "sites": [["Ba", "4i", 0.1776, 0, 0.6987], ["Cu", "4i", 0.4488, 0, 0.7052], ["Pu", "2a", 0, 0, 0], ["S", "2d", 0, 0.5, 0.5], ["S", "4i", 0.1438, 0, 0.308], ["S", "4i", 0.3883, 0, 0.0656]], "relaxed_in": "r²SCAN", "starting_structure": "a guess, made by putting other elements into another crystal's structure, and relaxing or resizing it with learned potentials"}, "ground_state": {"method": "r²SCAN", "program": "dft", "energy_above_hull_meV_per_atom": 0, "band_gap_eV": 0.23, "band_gap_with_spin_orbit_eV": 0.28, "magnetic_order": "antiferromagnetic"}, "notes_on_the_results": {"notes": ["HSE06 with spin–orbit coupling isn't set up here for magnets. The change that the coupling makes in r²SCAN would leave a gap of 0.82 eV, but what it does to this partly filled shell there needn't hold in HSE06.", "The remaining notes are on the crystal's structure and ground state.", "The ground state's moments on plutonium are the spins alone, without the orbital moments that spin–orbit coupling brings. The real moments on plutonium, and their order, may be quite different, or they may vanish."]}, "run_times": {"this_property": ["HSE06 single point with band energies (20 atoms, 25 k-points, bands at 8 k-points, spin-polarised): 29 min on 16 vCPUs (AMD EPYC).", "HSE06 single point with band energies (20 atoms, 25 k-points, bands at 8 k-points, spin-polarised): 22 min on 32 vCPUs (Intel Xeon).", "PBEsol+U single point, 2 runs (20 atoms, 10 k-points, spin-polarised): 28 to 97 s each on 4 vCPUs (Intel Xeon).", "PBEsol+U search for the lowest filling of the orbitals (20 atoms, 10 k-points, spin-polarised, light settings): 4.8 min on 4 vCPUs (Intel Xeon).", "Together these used 20 vCPU-hours."]}}